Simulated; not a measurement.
{"material": "amorphous Si₉₃H₇ at 2.303 g/cm³", "family": "covalent amorphous films", "design": {"base": "Si", "second": "H", "second_percent": 7, "third": null, "third_percent": 0, "fourth": null, "fourth_percent": 0, "packing": 100}, "nominal_atomic_percent": {"H": 7.0, "Si": 93.0}, "method": "One cell of this glass, which learned potentials quenched from the melt and DFT then relaxed. One cell's values scatter about the glass's. Springs hindered gas molecules from forming while it was hot, and where there is Si they also hinder any O from bonding to C or H. The density is an input. So fast a quench leaves far more dangling bonds than a real film has, and the composition may really crystallise or unmix. VASP then calculated the cells in r²SCAN+rVV10 at one k-point, without spin. A cell counts as relaxed if no force is over 0.15 eV/Å. A learned potential proposes how the ions follow a strain or a field, and directions in which it slides are pinned. That can leave one cell's modulus a fifth too high. The moduli are Voigt's averages, an upper bound. Neighbours are counted within 0.4 Å of the sum of their covalent radii but not across four-membered rings, and their means are over the atoms other than hydrogen. The mean bond length averages each kind of bond's median, and leaves out bonds to hydrogen. The formation energy is from the elements' crystals and molecules, whose runs had their own cutoff and k-meshes, with no correction. The electrons' responses are plain r²SCAN's. The spectrum is of independent electrons on a finer mesh, with the empty bands raised by HSE06's shift. The index is at 633 nm, from ε∞ in a finite field, with that spectrum's dispersion. A defect's absorption can pull a cell's index below √ε∞.", "check_against_measurements": {"summary": "Against measurements on deposited films, at their measured densities, this method's mean error, and its root-mean-square error in a change, were: Young's modulus 15% high and 31% (9 cases, and 4 with no value); index 31% high and 76% (10 cases, and 7 with no value); dielectric constant κ 4% low and 23% (13 cases, and 1 with no value). Over amorphous materials of all sorts, they were 1% high and 2% for 50 bond lengths, and 1% high and 13% for 53 coordination numbers. The index did no better than predicting no change. No formation energy or thermal conductivity was compared.", "properties": {"Young's modulus": {"bar": "missed, with an error in a change of 31%, against a bar of 22% and 143% for predicting no change", "least_change_taken_as_resolved": "37%"}, "dielectric constant κ": {"bar": "missed, with an error in a change of 23%, against a bar of 15% and 40% for predicting no change", "least_change_taken_as_resolved": "27%"}, "mean bond length": {"bar": "missed, with an error in a change of 2.7% among films, against a bar of 2% and 22% for predicting no change", "least_change_taken_as_resolved": "4%"}, "mean coordination number": {"bar": "missed, with an error in a change of 13% (15% among films), against a bar of 10% and 69% for predicting no change", "least_change_taken_as_resolved": "17%"}}, "failed": {"refractive index": "an error in a change of 76%, against a bar of 3.5% and 18% for predicting no change"}}, "atoms_in_the_cell": {"H": 8, "Si": 99}, "density_g_per_cm3": 2.303, "youngs_modulus_gpa": 115.762, "mean_coordination": 3.99, "mean_bond_length_angstrom": 2.356, "formation_energy_ev_per_atom": 0.258, "pressure_gpa": 0.767, "bulk_modulus_gpa": 74.097, "shear_modulus_gpa": 46.693, "electronic_dielectric_constant": 15.968, "hse06_gap_between_levels_at_gamma_ev": 0.629, "failures": [], "structure_from_the_learned_potential": {"cubic_cell_side_angstrom": 12.621, "positions_angstrom": {"H": [[0.113, 8.671, 0.432], [12.023, 5.372, 8.065], [12.139, 1.82, 0.273], [9.118, 11.728, 5.021], [7.042, 11.164, 6.278], [6.486, 3.055, 8.238], [9.205, 1.879, 6.939], [2.776, 0.236, 9.555]], "Si": [[1.104, 10.223, 4.959], [12.42, 12.1, 4.579], [1.404, 1.022, 5.373], [2.446, 7.155, 4.193], [2.639, 11.399, 12.337], [5.298, 1.305, 6.191], [9.609, 8.172, 2.591], [4.83, 7.052, 4.07], [11.48, 8.754, 10.25], [2.278, 9.835, 8.764], [4.628, 9.277, 7.211], [7.696, 9.409, 11.185], [11.811, 7.299, 2.916], [3.45, 10.436, 5.34], [12.175, 9.744, 12.183], [7.111, 2.774, 2.801], [9.07, 10.483, 1.92], [6.713, 9.701, 6.342], [12.527, 3.032, 10.107], [4.843, 6.981, 1.722], [4.95, 6.887, 7.36], [3.325, 11.952, 8.507], [1.047, 1.646, 1.753], [8.281, 9.045, 7.993], [5.713, 1.787, 8.486], [11.239, 2.019, 11.712], [1.031, 8.759, 3.162], [2.611, 1.375, 3.436], [2.697, 3.825, 7.365], [12.126, 5.687, 1.17], [3.772, 2.92, 9.245], [9.818, 5.908, 10.359], [11.981, 0.059, 2.282], [0.835, 9.295, 7.034], [6.123, 6.136, 9.267], [6.263, 7.612, 11.047], [3.326, 12.599, 6.288], [4.131, 10.506, 3.051], [12.367, 12.13, 9.568], [4.054, 8.275, 11.254], [2.116, 2.654, 10.899], [6.503, 0.872, 4.133], [2.518, 1.093, 12.599], [5.276, 3.265, 1.492], [6.613, 6.335, 0.342], [6.546, 8.708, 4.258], [3.569, 3.426, 3.656], [12.173, 1.556, 8.337], [10.474, 11.756, 5.945], [0.093, 3.796, 2.404], [11.846, 10.143, 8.453], [10.138, 7.429, 6.303], [7.971, 5.441, 5.182], [8.358, 1.662, 1.185], [8.553, 12.235, 3.582], [9.425, 5.143, 7.004], [10.027, 0.812, 7.596], [8.572, 7.632, 4.597], [7.5, 10.764, 9.316], [10.609, 12.495, 11.128], [10.212, 9.679, 6.957], [8.174, 4.87, 9.073], [9.285, 8.135, 10.016], [6.767, 0.275, 12.544], [3.553, 4.908, 1.537], [1.276, 7.138, 6.236], [4.479, 3.504, 5.778], [11.915, 6.378, 5.171], [10.898, 11.34, 0.624], [1.17, 10.702, 10.735], [2.765, 6.146, 7.723], [1.258, 6.439, 12.478], [2.717, 4.707, 11.94], [0.628, 2.813, 6.637], [9.43, 3.18, 12.399], [2.963, 7.874, 0.622], [7.119, 10.58, 0.52], [2.575, 7.634, 9.539], [4.6, 4.735, 10.471], [8.892, 12.61, 9.517], [6.162, 4.212, 12.114], [5.684, 5.517, 5.6], [7.829, 3.275, 10.77], [0.492, 7.088, 10.404], [10.043, 1.226, 2.822], [8.607, 6.291, 1.541], [1.949, 4.995, 3.299], [11.959, 5.267, 9.556], [4.56, 0.155, 2.915], [4.734, 1.126, 0.813], [10.682, 3.368, 3.645], [4.67, 10.511, 11.481], [5.878, 9.298, 2.101], [11.349, 4.132, 5.79], [2.377, 9.921, 1.596], [5.146, 10.733, 9.159], [7.078, 1.143, 10.322], [8.631, 4.515, 3.183], [10.086, 5.398, 0.025]]}}, "structure_relaxed_by_dft": {"cubic_cell_side_angstrom": 12.621, "positions_angstrom": {"H": [[0.048, 8.617, 0.414], [12.072, 5.356, 8.051], [12.094, 1.876, 0.327], [9.052, 11.712, 5.061], [7.018, 11.214, 6.32], [6.5, 3.043, 8.208], [9.181, 1.845, 6.897], [2.818, 0.309, 9.567]], "Si": [[1.114, 10.208, 4.958], [12.407, 12.068, 4.549], [1.383, 0.976, 5.394], [2.46, 7.161, 4.215], [2.661, 11.392, 12.325], [5.298, 1.279, 6.199], [9.606, 8.191, 2.601], [4.846, 7.071, 4.062], [11.436, 8.768, 10.192], [2.253, 9.833, 8.82], [4.638, 9.282, 7.249], [7.7, 9.42, 11.193], [11.808, 7.311, 2.893], [3.452, 10.419, 5.38], [12.143, 9.703, 12.159], [7.11, 2.789, 2.791], [9.065, 10.492, 1.926], [6.686, 9.747, 6.331], [12.516, 3.047, 10.118], [4.858, 7.013, 1.723], [4.972, 6.888, 7.351], [3.311, 11.945, 8.557], [1.067, 1.638, 1.759], [8.229, 9.078, 8.001], [5.721, 1.773, 8.497], [11.235, 2.035, 11.732], [1.046, 8.754, 3.147], [2.603, 1.3, 3.461], [2.711, 3.822, 7.355], [12.122, 5.68, 1.141], [3.79, 2.918, 9.243], [9.81, 5.89, 10.331], [11.983, 0.069, 2.266], [0.853, 9.327, 7.058], [6.133, 6.139, 9.275], [6.263, 7.628, 11.051], [3.303, 12.586, 6.335], [4.158, 10.481, 3.093], [12.367, 12.136, 9.567], [4.054, 8.275, 11.258], [2.117, 2.64, 10.876], [6.517, 0.882, 4.128], [2.526, 1.085, 12.599], [5.266, 3.267, 1.496], [6.594, 6.336, 0.333], [6.582, 8.737, 4.264], [3.52, 3.362, 3.701], [12.166, 1.566, 8.348], [10.47, 11.734, 5.936], [0.126, 3.8, 2.384], [11.817, 10.184, 8.412], [10.16, 7.435, 6.276], [7.987, 5.415, 5.159], [8.358, 1.679, 1.168], [8.569, 12.229, 3.606], [9.44, 5.151, 6.987], [10.019, 0.812, 7.593], [8.57, 7.604, 4.598], [7.502, 10.795, 9.343], [10.632, 12.496, 11.148], [10.167, 9.677, 6.956], [8.158, 4.837, 9.054], [9.25, 8.115, 9.974], [6.79, 0.27, 12.559], [3.54, 4.889, 1.524], [1.272, 7.159, 6.252], [4.509, 3.494, 5.776], [11.931, 6.394, 5.157], [10.922, 11.319, 0.639], [1.148, 10.704, 10.761], [2.786, 6.142, 7.714], [1.252, 6.449, 12.45], [2.691, 4.682, 11.938], [0.631, 2.802, 6.638], [9.415, 3.204, 12.388], [2.967, 7.873, 0.633], [7.096, 10.581, 0.516], [2.603, 7.621, 9.533], [4.582, 4.748, 10.475], [8.919, 12.614, 9.54], [6.147, 4.214, 12.124], [5.708, 5.515, 5.582], [7.801, 3.271, 10.77], [0.488, 7.122, 10.367], [10.035, 1.229, 2.808], [8.594, 6.322, 1.523], [1.988, 4.998, 3.299], [11.968, 5.274, 9.543], [4.575, 0.122, 2.921], [4.743, 1.122, 0.823], [10.692, 3.37, 3.624], [4.714, 10.505, 11.49], [5.904, 9.306, 2.105], [11.359, 4.137, 5.784], [2.403, 9.932, 1.603], [5.161, 10.752, 9.168], [7.079, 1.126, 10.326], [8.643, 4.524, 3.147], [10.074, 5.422, 0.005]]}}, "run_times": ["melt and quenches on learned NEPs in LAMMPS, and an anneal on PET-MAD-S 1.6, 6 runs (102 to 108 atoms): 3,976 to 4,289 s each on 4 vCPUs (AMD EPYC).", "r²SCAN+rVV10 relaxation in VASP, 6 runs (102 to 108 atoms): 186 to 433 s each on 16 vCPUs (AMD EPYC, Intel Xeon).", "r²SCAN response to a field in VASP, 2 runs (106 to 107 atoms): 1,450 to 1,461 s each on 16 vCPUs (AMD EPYC).", "r²SCAN+rVV10 force constants in VASP, 2 runs (106 to 107 atoms): 306 to 317 s each on 16 vCPUs (AMD EPYC, Intel Xeon).", "r²SCAN+rVV10 elastic constants in VASP, 6 runs (102 to 108 atoms): 610 to 842 s each on 16 vCPUs (AMD EPYC).", "HSE06 levels in VASP, 4 runs (102 to 107 atoms): 78 to 95 s each on 16 vCPUs (AMD EPYC, Intel Xeon).", "r²SCAN optical spectrum in VASP, 4 runs (102 to 107 atoms): 237 to 364 s each on 16 vCPUs (AMD EPYC).", "r²SCAN response to a field in VASP, with no result, 2 runs: 36 to 45 s each on 16 vCPUs (AMD EPYC)."]}